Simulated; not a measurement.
{"formula": "FeAl2O4", "space_group": "I4_1/amd", "property": "magnetic ordering temperature, exchange couplings and magnons", "method": {"name": "r²SCAN+U (U = 2.5 eV on Fe) fit to collinear orders' energies, with a classical Monte Carlo", "program": "The DFT code and UppASD 6.0.2", "known_error": "On oxides and fluorides with a U it was mostly too low, and came within a quarter of the measured ordering temperature for 7 of 9 in our first test but only 1 of 11 in a second, where it gave 0.1 to 2 times the measured one, and it was far too high for a ferromagnetic iodide."}, "notes": ["The couplings are from the energies of collinear orders, with the relaxed crystal held. 11 runs were made, in cells of up to 28 atoms. The k-meshes have 32 to 75 points.", "The magnons are from linear spin-wave theory without anisotropy.", "The Curie–Weiss temperature is much rougher than an ordering temperature, and can have the wrong sign where couplings compete.", "A coupling's neighbours are the number of such pairs that an atom of its first site has, on average.", "With the same couplings, quantum spins S would have mean-field and Curie–Weiss temperatures (S + 1)/S times as large as these classical ones.", "With a U the couplings and magnons may still be too strong. Classical spins order too low, which can hide that in the temperature.", "The remaining notes are on the crystal's structure and ground state.", "In our tests on oxides, the gap in r²SCAN with a U missed measured ones by 0.5 eV on average, and was about as often too wide as too narrow.", "r²SCAN+U can choose the wrong magnetic order, or give one to a crystal that really has none.", "With a U, an order of the d orbitals can distort a crystal far more than it really does."], "caution": "The crystal's structure or ground state is in some doubt; see the notes after the results.", "values": {"neel_temperature_K": 24, "mean_field_temperature_K": 47, "curie_weiss_temperature_K": -71, "model_keeps_the_order": true, "magnon_bandwidth_meV": 6.0, "fastest_magnon_speed_km_per_s": 1.8, "mean_spins_with_what_they_induce_μB": {"Fe": 4.0}, "chief_couplings": [{"pair": "Fe–Fe", "distance_Å": 3.53, "neighbours": 4, "spins": "opposed", "J_meV": -3.75}, {"pair": "Fe–Fe", "distance_Å": 5.72, "neighbours": 4, "spins": "parallel", "J_meV": -0.37}, {"pair": "Fe–Fe", "distance_Å": 5.79, "neighbours": 8, "spins": "parallel", "J_meV": -0.2}, {"pair": "Fe–Fe", "distance_Å": 6.72, "neighbours": 8, "spins": "opposed", "J_meV": -0.02}]}, "measured": ["Measurements find no magnetic order, down to 4 K, by polarised neutron scattering, on a polycrystal (with only short-range spin correlations; Nair et al., arXiv:1405.4694, 2014).", "The measured Weiss temperature is −120 K, from the magnetic susceptibility, on a polycrystal (Nair et al., arXiv:1405.4694, 2014).", "A measured Weiss temperature is the intercept of a fit, and depends on the range that is fitted and on the crystal field as well as on the exchange.", "Measured on FeAl2O4 (spinel, Fd-3m): Curie-Weiss temperature -144 K (paramagnetic susceptibility).", "Measured on FeAl2O4 (spinel, Fd-3m): Curie-Weiss temperature -130 K.", "Measured on FeAl2O4 (Fd-3m): Curie-Weiss temperature -120 K (from the magnetic susceptibility, on a polycrystal).", "Measured on FeAl2O4 (spinel, Fd-3m): Néel temperature 12 K."], "structure": {"origin_choice": 2, "cell": {"a": 5.715, "c": 8.294}, "sites": [["Fe", "4a", 0, 0.75, 0.125], ["Al", "8d", 0, 0, 0.5], ["O", "16h", 0, 0.0284, 0.2682]], "relaxed_in": "r²SCAN+U (U = 2.5 eV on Fe)", "starting_structure": "a calculated one from the Materials Project"}, "ground_state": {"method": "r²SCAN+U", "program": "dft", "energy_above_hull_meV_per_atom": 0, "magnetic_order": "antiferromagnetic"}, "notes_on_the_results": {"notes": ["They are fitted to E = −Σ J e·e over pairs of unit vectors, so a positive J favours parallel spins. There are 4 couplings, out to 6.7 Å, which take in those of longer bonds. The fit misses the energies by 0.01 meV per spin, where those energies span 15 meV per spin.", "All of one atom's couplings add up to: Fe +12.1 meV. In such a sum each counts as positive where it favours this order. In the model, parallel spins lie 15 meV per spin above this order, with the structure held.", "In the model this order is stable against every small turn, so no spiral, canting or other order lies lower.", "The remaining notes are on the crystal's structure and ground state.", "The crystal's relaxation began in space group Fd-3m with 14 atoms in the primitive cell, and didn't keep that symmetry.", "The lowest calculated mixture of competing phases rests on the fitted energy of Fe, with which that metal's compounds are usually off by 0.1 eV for each of its atoms, and seldom by over 0.3. Alloys and other metal-rich compounds of Fe are left out in r²SCAN+U, and one of them might lower the mixture."]}, "run_times": {"this_property": ["r²SCAN+U single point, 11 runs (spin-polarised): from 12 s (14 atoms, 75 k-points) to 65 s (28 atoms, 32 k-points) on 4 vCPUs, summing to 7.4 min.", "UppASD, classical Heisenberg Monte Carlo temperature scan with the model's ground state and spin waves (2 spins and 24 couplings per cell, supercells of some thousands of spins): 19 s on 16 vCPUs (AMD EPYC).", "Together these used 35 vCPU-minutes."]}}